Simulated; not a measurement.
{"material": "amorphous Ge₃₁Sb₁₆As₁₁Se₄₂", "family": "infrared chalcogenide glasses", "design": {"base": "Se", "second": "Ge", "second_percent": 31, "third": "Sb", "third_percent": 16, "fourth": "As", "fourth_percent": 11}, "nominal_atomic_percent": {"As": 11.0, "Ge": 31.0, "Sb": 16.0, "Se": 42.0}, "method": "One cell of this glass, which learned potentials quenched from the melt and DFT then relaxed. One cell's values scatter about the glass's. The melts were cooled under a load, which was chosen to bring six trial glasses near their measured densities. So fast a quench leaves more disorder than a real glass has, and the composition may really crystallise or unmix. The cells were relaxed in r²SCAN+rVV10 at one k-point, without spin, first by VASP and then more tightly by our DFT code, which moved this cell's atoms by up to 0.80 Å. The density, the neighbours, the spectrum and HSE06's levels are our DFT code's, of the cells as it left them. The moduli, the formation energy and any dielectric constant are VASP's, of the cells as VASP had left them. A cell counts as relaxed if no force is over 0.15 eV/Å. A learned potential proposes how the ions follow a strain or a field, and directions in which it slides are pinned. That can leave one cell's modulus a fifth too high. The moduli are Voigt's averages, an upper bound. Neighbours are counted within 0.4 Å of the sum of their covalent radii but not across four-membered rings, and their means are over the atoms. The mean bond length averages each kind of bond's median. The formation energy is from the elements' crystals and molecules, whose runs had their own cutoff and k-meshes, with no correction. The electrons' responses are plain r²SCAN's. The spectrum is our DFT code's, of independent electrons on a 2×2×2 mesh, with the empty bands raised by HSE06's shift. Tauc's line is fitted where α is 100,000 to 400,000 per cm. The index is at 1550 nm, from that spectrum alone. The index leaves out the defects' absorption, below the Tauc gap or under 0.25 eV in r²SCAN. From that cut up to the foot of the range of Tauc's fit, or to 0.2 eV above the cut if that is higher, ε₂ is capped by a curve of Tauc's form, (1 − cut/E)², which is scaled to meet the spectrum there, so that ε₂ falls to zero with no step. That shape is a choice. The cut, and the share of ε₂ that the cap keeps, are the whole glass's. A nearly gapless cell's index can be a fifth from the others'. In plain r²SCAN this cell's gap is 0.65 eV at Γ, but 0.47 eV on the spectrum's mesh, so a gap at Γ overstates its band gap.", "check_against_measurements": {"summary": "Against measurements on chalcogenide films and glasses, this method's mean error, and its root-mean-square error in a change, were: density 3% low and 4% (32 cases, and 1 with no value); Young's modulus 14% low and 20% (32 cases); index 7% high and 11% (18 cases); dielectric constant κ 4% high and 24% (8 cases, and 2 with no value); Tauc gap 22% low and 29% (27 cases). Over amorphous materials of all sorts, they were 1% high and 2% for 50 bond lengths, and 1% high and 13% for 53 coordination numbers. Between like materials the Tauc gap did no better than predicting no change. There were too few cases to judge dielectric constant κ. No formation energy or thermal conductivity was compared. The check didn't have the cap on the spectrum, or our DFT code's relaxation, spectra and levels, so the errors with those are untested.", "properties": {"density": {"bar": "met", "least_change_taken_as_resolved": "10%"}, "Young's modulus": {"bar": "missed, with an error in a change of 20%, against a bar of 13% and 44% for predicting no change", "least_change_taken_as_resolved": "22%"}, "refractive index": {"bar": "missed, with an error in a change of 11%, against a bar of 3.5% and 22% for predicting no change", "least_change_taken_as_resolved": "13%"}, "mean bond length": {"bar": "missed, with an error in a change of 2.7% among films, against a bar of 2% and 22% for predicting no change", "least_change_taken_as_resolved": "4%"}, "mean coordination number": {"bar": "missed, with an error in a change of 13% (15% among films), against a bar of 10% and 69% for predicting no change", "least_change_taken_as_resolved": "17%"}}, "failed": {"Tauc gap, between like materials": "an error in a change of 29%, against a bar of 9% and 24% for predicting no change"}}, "atoms_in_the_cell": {"As": 11, "Ge": 30, "Sb": 15, "Se": 41}, "density_g_per_cm3": 5.006, "youngs_modulus_gpa": null, "mean_coordination": 2.928, "mean_bond_length_angstrom": 2.523, "formation_energy_ev_per_atom": -0.079, "refractive_index": 3.882, "tauc_gap_ev": null, "bulk_modulus_gpa": null, "shear_modulus_gpa": null, "hse06_gap_between_levels_at_gamma_ev": 0.919, "failures": ["It gave no response to a field. As VASP had left it, its Born charges missed their sum rule by over 0.1 e an atom, as a stalled run's can, and it is left out."], "structure_from_the_learned_potential": {"cubic_cell_side_angstrom": 13.838, "positions_angstrom": {"As": [[4.65, 0.7, 10.542], [10.825, 12.191, 2.632], [4.341, 10.347, 9.354], [3.248, 1.872, 7.141], [10.116, 0.101, 4.227], [12.998, 1.63, 1.616], [11.241, 7.615, 8.35], [9.432, 11.5, 11.596], [8.025, 13.348, 10.738], [12.625, 7.561, 6.285], [11.083, 11.316, 9.759]], "Ge": [[12.866, 2.634, 9.494], [8.615, 7.719, 3.502], [5.564, 0.402, 2.854], [1.27, 5.55, 9.94], [0.913, 8.536, 7.007], [11.338, 0.019, 0.837], [11.944, 9.407, 4.717], [10.058, 9.759, 8.165], [0.388, 12.229, 0.009], [11.176, 12.825, 6.102], [2.258, 7.527, 8.831], [13.123, 4.698, 4.943], [6.314, 3.945, 9.588], [11.746, 1.906, 3.787], [2.117, 6.972, 3.765], [9.745, 1.235, 11.619], [13.617, 4.829, 2.401], [8.416, 4.164, 6.467], [6.119, 5.219, 5.978], [7.749, 9.931, 10.835], [4.865, 9.002, 13.314], [6.324, 10.821, 2.272], [5.623, 1.341, 6.712], [11.566, 5.386, 12.496], [10.854, 7.851, 12.528], [3.389, 5.718, 0.446], [1.607, 2.69, 12.35], [7.072, 7.854, 0.118], [4.377, 12.765, 8.876], [5.483, 10.628, 11.498]], "Sb": [[2.053, 0.323, 11.048], [9.887, 3.845, 3.19], [9.866, 4.875, 10.229], [2.577, 2.557, 4.436], [4.43, 11.4, 5.625], [10.635, 13.739, 8.608], [12.47, 8.785, 10.512], [4.885, 7.095, 8.566], [5.001, 4.216, 3.721], [1.848, 9.747, 10.274], [13.333, 11.354, 3.433], [11.201, 9.852, 0.533], [6.563, 3.566, 1.304], [5.964, 13.124, 12.441], [1.813, 3.603, 1.129]], "Se": [[4.714, 1.64, 1.057], [13.173, 0.381, 8.824], [8.056, 9.897, 0.934], [13.504, 12.593, 5.659], [0.301, 4.216, 8.253], [7.26, 2.045, 8.26], [4.195, 10.304, 1.374], [13.071, 2.843, 11.86], [5.439, 4.939, 13.284], [13.667, 6.512, 11.687], [4.232, 6.703, 2.616], [6.172, 12.822, 7.118], [12.389, 13.089, 12.646], [6.619, 1.86, 4.521], [7.984, 5.64, 8.438], [2.944, 7.674, 12.909], [8.131, 6.216, 1.534], [2.146, 9.046, 4.962], [0.772, 13.697, 1.951], [13.423, 2.28, 5.43], [2.918, 4.254, 11.044], [11.012, 8.196, 2.768], [5.466, 7.525, 6.078], [0.39, 7.158, 2.21], [10.718, 3.107, 8.549], [6.47, 10.182, 4.522], [2.539, 12.4, 12.873], [3.689, 13.148, 3.814], [7.722, 9.546, 8.489], [2.576, 13.374, 7.38], [10.032, 10.59, 5.833], [7.304, 12.943, 1.989], [1.832, 5.092, 5.317], [11.511, 4.707, 1.249], [0.728, 10.662, 8.086], [9.764, 5.888, 4.91], [8.35, 3.348, 11.645], [8.394, 7.73, 11.851], [0.022, 9.883, 0.234], [9.385, 1.147, 0.256], [4.499, 4.557, 7.72]]}}, "structure_relaxed_by_dft": {"cubic_cell_side_angstrom": 13.884, "positions_angstrom": {"As": [[4.537, 0.686, 10.405], [10.923, 12.377, 2.629], [4.472, 10.267, 9.386], [3.053, 1.459, 7.161], [10.165, 0.233, 4.216], [13.032, 1.836, 1.643], [11.273, 7.69, 8.589], [9.504, 11.671, 11.626], [8.005, 13.398, 10.642], [12.647, 7.396, 6.486], [11.233, 11.517, 9.867]], "Ge": [[12.72, 2.915, 9.297], [8.706, 7.361, 3.258], [5.367, 0.193, 3.105], [1.273, 5.523, 10.131], [1.004, 8.305, 7.156], [11.422, 0.168, 0.829], [12.142, 9.359, 4.852], [10.239, 9.912, 8.29], [0.474, 12.433, 0.091], [11.199, 12.939, 6.125], [2.385, 7.481, 9.134], [13.314, 5.112, 4.573], [5.461, 4.379, 9.529], [11.689, 2.168, 3.759], [2.218, 7.164, 3.747], [9.665, 1.222, 11.614], [0.058, 5.007, 2.114], [8.079, 3.864, 6.717], [5.898, 5.17, 6.217], [7.889, 9.986, 10.898], [5.183, 9.029, 13.344], [6.464, 10.783, 2.271], [5.402, 1.275, 6.793], [11.73, 5.26, 12.445], [10.896, 7.842, 12.761], [3.666, 6.011, 0.509], [1.277, 2.177, 12.235], [7.25, 7.786, 0.289], [4.413, 12.667, 8.873], [5.587, 10.636, 11.518]], "Sb": [[1.963, 13.806, 10.773], [9.376, 3.773, 3.829], [9.64, 4.907, 10.254], [2.868, 2.87, 3.215], [4.646, 11.125, 5.744], [10.71, 0.007, 8.674], [12.564, 8.745, 10.754], [5.011, 7.162, 9.234], [5.171, 4.521, 3.61], [1.936, 9.91, 10.318], [13.404, 11.501, 3.475], [11.272, 9.951, 0.657], [6.753, 3.672, 1.297], [5.937, 13.184, 12.306], [2.003, 3.919, 0.671]], "Se": [[4.362, 1.493, 1.415], [13.243, 0.711, 8.594], [8.14, 10.107, 0.729], [13.519, 12.758, 5.704], [0.049, 4.67, 8.288], [7.17, 2.04, 8.175], [4.343, 10.391, 1.274], [12.844, 2.895, 11.653], [5.638, 5.08, 13.343], [13.805, 6.555, 11.92], [4.482, 7.015, 2.709], [6.232, 12.811, 7.087], [12.539, 13.26, 12.73], [6.34, 1.824, 4.585], [7.735, 5.57, 8.541], [3.226, 7.744, 12.792], [8.841, 5.347, 1.661], [2.06, 9.114, 5.08], [0.667, 13.8, 2.157], [13.236, 2.786, 5.426], [2.689, 3.887, 11.033], [11.144, 8.196, 2.773], [5.395, 7.482, 6.669], [0.592, 7.385, 2.081], [10.531, 3.254, 8.445], [6.614, 9.853, 4.417], [2.622, 12.695, 13.058], [3.653, 12.68, 3.9], [7.91, 9.615, 8.562], [2.622, 12.959, 7.335], [10.199, 10.588, 5.924], [7.248, 13.011, 2.256], [1.924, 5.238, 5.064], [11.919, 4.687, 0.919], [0.645, 10.461, 8.117], [9.772, 5.992, 5.083], [8.264, 3.261, 11.675], [8.518, 7.801, 11.928], [0.109, 10.09, 0.359], [9.358, 1.036, 0.208], [4.169, 4.07, 7.401]]}}, "structure_as_vasp_had_left_it": {"cubic_cell_side_angstrom": 13.854, "positions_angstrom": {"As": [[4.584, 0.839, 10.522], [10.859, 12.327, 2.647], [4.435, 10.114, 9.304], [3.156, 1.784, 7.005], [10.083, 0.247, 4.21], [12.946, 1.833, 1.619], [11.229, 7.673, 8.593], [9.458, 11.629, 11.643], [7.979, 13.326, 10.575], [12.595, 7.417, 6.487], [11.21, 11.45, 9.903]], "Ge": [[12.685, 2.877, 9.267], [8.732, 7.657, 3.389], [5.483, 0.257, 2.93], [1.284, 5.442, 10.14], [0.976, 8.323, 7.122], [11.356, 0.133, 0.823], [12.137, 9.399, 4.905], [10.192, 9.894, 8.291], [0.48, 12.395, 0.123], [11.151, 12.946, 6.119], [2.273, 7.46, 9.114], [13.189, 5.085, 4.55], [5.977, 3.927, 9.47], [11.6, 2.165, 3.728], [2.238, 7.075, 3.646], [9.648, 1.191, 11.552], [0.005, 4.88, 2.1], [8.276, 4.225, 6.49], [5.974, 5.357, 6.18], [7.847, 9.938, 10.898], [5.079, 8.956, 13.281], [6.374, 10.648, 2.318], [5.499, 1.267, 6.696], [11.696, 5.133, 12.411], [10.87, 7.75, 12.787], [3.541, 5.818, 0.445], [1.333, 2.246, 12.295], [7.117, 7.575, 0.175], [4.309, 12.752, 8.968], [5.516, 10.573, 11.447]], "Sb": [[2.064, 13.776, 10.84], [9.406, 3.911, 3.555], [9.736, 4.933, 10.159], [2.696, 2.908, 3.99], [4.462, 11.326, 5.701], [10.693, 13.831, 8.703], [12.536, 8.69, 10.775], [4.89, 7.286, 9.158], [5.186, 4.328, 3.687], [1.886, 9.909, 10.263], [13.368, 11.495, 3.491], [11.309, 9.906, 0.683], [6.619, 3.474, 1.261], [5.954, 13.13, 12.288], [2.082, 3.653, 1.018]], "Se": [[4.708, 1.533, 1.095], [13.232, 0.662, 8.614], [8.121, 9.751, 0.966], [13.476, 12.82, 5.683], [13.84, 4.682, 8.288], [7.194, 2.078, 8.157], [4.274, 10.299, 1.267], [12.8, 2.827, 11.637], [5.538, 4.918, 13.278], [13.753, 6.467, 11.923], [4.432, 6.833, 2.598], [6.244, 12.837, 6.949], [12.501, 13.173, 12.71], [6.498, 1.83, 4.49], [7.768, 5.668, 8.541], [3.153, 7.633, 12.726], [8.561, 5.811, 1.664], [2.08, 9.001, 5.01], [0.645, 13.802, 2.156], [13.176, 2.749, 5.393], [2.709, 3.69, 10.84], [11.219, 8.196, 2.856], [5.348, 7.646, 6.599], [0.588, 7.247, 2.005], [10.506, 3.196, 8.357], [6.38, 9.814, 4.496], [2.659, 12.636, 13.121], [3.639, 12.896, 3.759], [7.854, 9.645, 8.546], [2.607, 13.265, 7.277], [10.15, 10.59, 5.926], [7.305, 12.822, 2.232], [1.866, 5.191, 5.135], [11.783, 4.628, 0.95], [0.735, 10.537, 7.992], [9.789, 5.963, 5.124], [8.307, 3.294, 11.584], [8.492, 7.725, 11.854], [0.133, 10.034, 0.362], [9.3, 1.032, 0.176], [4.317, 4.356, 7.551]]}}, "notes_on_the_results": {"why_null": "Values of tauc_gap_ev that aren't known to be sound are left out. Values of youngs_modulus_gpa, bulk_modulus_gpa and shear_modulus_gpa that aren't known to be sound are left out."}, "run_times": ["melt and quench on a learned NEP in LAMMPS, and an anneal on PET-MAD-S 1.6, 6 runs (97 to 103 atoms): 736 to 788 s each on 4 vCPUs (Intel Xeon).", "r²SCAN+rVV10 relaxation in our DFT code, 6 runs (97 to 103 atoms): 71 to 252 s each on 8 vCPUs (AMD EPYC, Intel Xeon).", "r²SCAN optical spectrum and HSE06 levels in our DFT code, 6 runs (97 to 103 atoms): 98 to 306 s each on 16 vCPUs (AMD EPYC, Intel Xeon)."]}